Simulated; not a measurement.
{"series": "Loss of iBu from Mg(iBu)Z as a radical, in the gas", "what_changes": "the ligand Z, which stays", "about": "These values are gathered from the members' own records, and the series may have further members that aren't given here. A pair of members is compared in the methods that have both. The methods disagree on it if two put it in opposite orders, each by more than any stated margin, and it's otherwise too close to tell if one is within that margin. Signs are counted likewise. A percentage is null where the mean size is within the margin. Agreement between methods doesn't show that they're right.", "quantities": [{"quantity": "the reaction's enthalpy at 298 K, in kJ/mol", "methods_and_checks": ["Single points, in Gaussian bases, on PBE0-D3(BJ) structures, with shared vibrational and spin–orbit terms. CCSD(T) is in a triple-zeta basis, with MP2's correction to quadruple zeta. A member may never have been made. The check that follows covers only the members that are marked as within it. On 36 measured main-group bond enthalpies (nearly all to H, halogens or alkyls, and none of them to Ga or In), ωB97M-V is off by a mean of 10 kJ/mol (3.1%), and passes the marks that were set beforehand."], "members": [{"member": "MgCp(iBu) (Z = Cp)", "ωB97M-V": 265.8, "PBE0-D3(BJ)": 239.6, "r²SCAN-D4": 226.5, "ωB97M(2)": 250.2, "CCSD(T)": 255.7}, {"member": "Mg(iBu)2 (Z = iBu, isobutyl)", "ωB97M-V": 254.9, "PBE0-D3(BJ)": 229.2, "r²SCAN-D4": 218.9, "ωB97M(2)": 248.9, "CCSD(T)": 251.4}, {"member": "Mg(iBu)Cl (Z = Cl)", "ωB97M-V": 259.2, "PBE0-D3(BJ)": 235.8, "r²SCAN-D4": 222.9, "ωB97M(2)": 245.6, "CCSD(T)": 253.0}], "agreement": {"margin": 4.0, "all methods": {"on_each_member's_sign": {"agree": 3, "disagree": 0}, "on_each_pair's_order": {"agree": 0, "disagree": 0, "too_close_to_tell": 3}}, "PBE0-D3(BJ) against ωB97M-V": {"on_each_member's_sign": {"agree": 3, "disagree": 0}, "on_each_pair's_order": {"agree": 2, "disagree": 0, "too_close_to_tell": 1}, "mean_difference": -25.1, "mean_absolute_difference_as_percent_of_the_mean_size": 9.7, "mean_absolute_difference_in_changes_between_members_as_percent_of_their_mean_size": 25.7}, "r²SCAN-D4 against ωB97M-V": {"on_each_member's_sign": {"agree": 3, "disagree": 0}, "on_each_pair's_order": {"agree": 1, "disagree": 0, "too_close_to_tell": 2}, "mean_difference": -37.2, "mean_absolute_difference_as_percent_of_the_mean_size": 14.3, "mean_absolute_difference_in_changes_between_members_as_percent_of_their_mean_size": 30.3}, "ωB97M(2) against ωB97M-V": {"on_each_member's_sign": {"agree": 3, "disagree": 0}, "on_each_pair's_order": {"agree": 1, "disagree": 0, "too_close_to_tell": 2}, "mean_difference": -11.7, "mean_absolute_difference_as_percent_of_the_mean_size": 4.5, "mean_absolute_difference_in_changes_between_members_as_percent_of_their_mean_size": 88.1}, "CCSD(T) against ωB97M-V": {"on_each_member's_sign": {"agree": 3, "disagree": 0}, "on_each_pair's_order": {"agree": 1, "disagree": 0, "too_close_to_tell": 2}, "mean_difference": -6.6, "mean_absolute_difference_as_percent_of_the_mean_size": 2.5, "mean_absolute_difference_in_changes_between_members_as_percent_of_their_mean_size": 60.6}}}, {"quantity": "the length of the bond that breaks, in Å", "methods_and_checks": ["Relaxed in PBE0-D3(BJ), in the DFT code. On 33 measured gas-phase bond lengths, PBE0-D3(BJ) is off by a mean of 0.009 Å (0.5%), and passes the marks that were set beforehand."], "members": [{"member": "MgCp(iBu) (Z = Cp)", "PBE0-D3(BJ)": 2.098}, {"member": "Mg(iBu)2 (Z = iBu, isobutyl)", "PBE0-D3(BJ)": 2.11}, {"member": "Mg(iBu)Cl (Z = Cl)", "PBE0-D3(BJ)": 2.088}]}]}